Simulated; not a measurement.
{"formula": "BaCaSi2", "space_group": "Pmc2_1", "property": "orbital make-up of the electronic states", "method": {"name": "r²SCAN, with Löwdin's projections of the states", "program": "our DFT code", "known_error": "In our tests on 61 crystals, our DFT code and VASP agreed within 0.05 eV on a centre and 1 point on a share nine times in ten, but another choice of orbitals often changes a share by 10 to 60% of itself, and typically moves a centre by 0.1 eV, or by 0.3 for an early metal's d and 0.7 for a metal's p."}, "notes": ["Our DFT code projects the states on free atoms' orbitals, made orthogonal by Löwdin's method, and our own script averages over energy, so counts and shares are approximate.", "A shell's centre is the mean energy of the middle 80% of its filled states, over all its element's atoms, and its marks are the means around their 10% and 90% points. Its count includes its share of the bonds, so a formally empty shell has one too.", "Energies are from the Fermi level, and states are counted down to −17 eV. A shell may have gaps between its marks, so its centre is a mean and needn't be a level. Weight in a distant band can pull a mark far out, and the centre too.", "Densities of states are of both spins, and are converged to about 5%, except beside narrow peaks and in dips. Those at the Fermi level are averaged over about 0.1 eV, so beside a steep edge they take in its tail.", "The rest of the states lies in shells that aren't named, such as most elements' outer s, or in no orbital, as between the atoms. Most metals' empty p shells aren't projected on, so their neighbours' counts and shares take in part of that weight.", "The empty d shells of Ba and Ca are projected on for the shares, and not for the counts.", "The d shells of Ba and Ca are wide enough to take in part of the neighbours' states, so their weight at the Fermi level can be too high.", "These states are calculated without spin–orbit coupling, which would split Ba 5p."], "caution": "The crystal's structure or ground state is in some doubt; see the notes after the results.", "values": {"filled_shells": {"Ba 5p": {"electrons_per_atom": 6.0, "centre_eV": -13.93, "lower_mark_eV": -14.2, "upper_mark_eV": -13.2}, "Si 3p": {"electrons_per_atom": 3.6, "centre_eV": -2.63, "lower_mark_eV": -6.7, "upper_mark_eV": -0.9}}, "states_at_the_fermi_level_per_eV_per_atom": 0.36, "mean_states_per_eV_per_atom_in_ranges_from_the_fermi_level": {"−1.5 to 0 eV": 0.43, "−0.3 to 0 eV": 0.23, "0 to 0.3 eV": 0.47, "0 to 1.5 eV": 0.65}, "shares_at_the_fermi_level_percent": {"Ba 5d": 39, "Si 3p": 25, "Ca 3d": 20, "the rest": 16}, "states_at_the_fermi_level_per_eV_per_atom_of_its_element": {"Ba 5d": 0.57, "Ca 3d": 0.29, "Si 3p": 0.18}}, "structure": {"cell": {"a": 4.024, "b": 6.29, "c": 8.868}, "sites": [["Ba", "2a", 0, 0.129, 0], ["Ca", "2b", 0.5, 0.3735, 0.3686], ["Si", "2a", 0, 0.3857, 0.6481], ["Si", "2b", 0.5, 0.1765, 0.7037]], "relaxed_in": "r²SCAN", "starting_structure": "a calculated one from the Alexandria database"}, "ground_state": {"method": "r²SCAN", "program": "our DFT code", "energy_above_hull_meV_per_atom": 68, "magnetic_order": "none"}, "notes_on_the_results": {"notes": ["Within 1.5 eV of the Fermi level the density of states, per eV and atom and averaged over about 0.1 eV, is highest (0.86) at −1.45 eV. It stays above half of that from −2.03 to −1.23 eV, which reaches beyond those 1.5 eV. Within 1.5 eV of the Fermi level it is lowest (0.22) at −0.20 eV.", "The remaining notes are on the crystal's structure and ground state.", "Another structure of this formula, one from OQMD in space group Amm2, lies 24 meV per atom below the crystal."]}, "run_times": {"this_property": ["Our DFT code, r²SCAN single point with density of states, 2 runs (8 atoms, 216 k-points, 1,408-point k-mesh for the density of states): 31 to 43 s each on 16 vCPUs.", "Of these, the runs added for the analysis of the shells (methods run: r²SCAN) used 11 vCPU-minutes.", "Of these, the runs added for the analysis of the Fermi level (methods run: r²SCAN) used 8.3 vCPU-minutes.", "A calculation may also rest on runs that weren't added for it."]}}